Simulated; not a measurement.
{"film": "amorphous In–Ga oxide (In:Ga = 1:1)", "defect": "one added H", "method": "Plane-wave PAW DFT in VASP 6.6.1, with the potentials In_d, Ga_d_GW, Zn, O and H, at 450 eV, in a periodic amorphous cell of about 72 metal atoms, made self-consistent at the one k-point (¼, ¼, ¼). Each run begins with a rough one in PBEsol, which in a charged cell gives a BRMIX warning, as it starts from neutral atoms. Every run is a single point at a structure that r²SCAN relaxed in our DFT code, in a cell that a learned potential had quenched. A defect's structure is a minimum from a search about one site. It needn't be the lowest there, nor its charge the stable one. The cell has one defect for about 100 O, and a uniform background cancels any charge. Its O are matched to the perfect film's by the least movement, which also names any vacant site, and a distance from the defect is from the nearest of that site and its H. r²SCAN and LAK are meta-GGAs, and HSE06 is a screened hybrid. A shift is a core electron's binding energy, as XPS sees it, less its element's mean in the perfect cell. An initial-state shift has no hole, and is that of the depth of r²SCAN's 1s level, for the metals too. A shift with the hole comes from the cost in total energy of taking an electron from one atom's O 1s, In 3d, Ga 2p or Zn 2p shell and out of the cell, while the valence electrons relax, without spin, and the atoms and the other core electrons are held. That cost less the 1s level's depth is set against its mean over eight O, or two atoms of that metal, drawn at random from the perfect cell, and the difference is added to the initial-state shift. A defect's cell is aligned with the perfect one on the levels of the half of the atoms that lie furthest from the defect. The atoms described are any hydroxyl's O, the nearest metal to any H on metal and, where electrons are trapped, the nearby metal or pair of metals whose spheres gain most s electrons in r²SCAN. Beside an H, those must also match the metals that hold the electrons in our DFT code. If that leaves no O or no metal, the most changed one is added, which is that within 4 Å whose 1s level the defect moves most, up or down. In, Ga and Zn count as bonded to O within 2.65, 2.35 and 2.5 Å, and to H within 2.45, 2.2 and 2.25, and H to O within 1.3.", "film's_making": "The film is modelled by 8 cubic, periodic and stoichiometric cells of 180 atoms, with no surface and no hydrogen of their own. A learned potential cooled each from a melt, at 10 K/ps from 1,900 to 700 K, at no pressure. r²SCAN relaxed the cells to zero pressure, though a cube keeps a shear stress of about 1 GPa, and aged them: it put a vacancy (neutral, and +2) or a proton at each O, or a hydride beside each metal atom, relaxed, undid that and relaxed again, and kept any form that was over 0.04 eV lower with no O–O or metal–metal bond. A wider search can still find lower ones. A sputtered or ALD film isn't made so, and its structure may differ.", "known_errors": "An initial-state shift can have the wrong sign beside a defect: in our first 450 or so defects, r²SCAN's hole added 0.4 to 1.0 eV at a hydroxyl, and took 0.3 to 1.0 eV from a metal with trapped electrons, 0.2 ± 0.1 from a hydride's metal and 0.1 ± 0.2 from an O beside a vacancy. Beside a charged defect that was alone, with no free carriers, the shifts would be roughly 0.2 eV higher for each positive charge and lower for each negative one, which can be 100% of them, and that isn't added. The few drawn atoms leave the zero of the shifts with a hole unsure by about 0.04 eV, or 8% of a shift of 0.5 eV. In five defects' cells, a cutoff of 600 eV or four k-points moved r²SCAN's shifts by at most 0.01 eV, or 2% of their mean size. Between gases, such shifts were within about 5% of those of PySCF with all electrons, though each metal had only two or three gases. No larger cell was tried, and no second code has repeated a film.", "lab_check": "Against hydroxyls' measured O 1s shifts in eight crystalline hydroxides and oxyhydroxides, r²SCAN's were 14% (0.16 eV) off on average, mostly too small, which passes our bar of 25%. LAK's and HSE06's were 12% off. In amorphous InGaZnO₄, ZnGa₂O₄ and ZnAl₂O₄, seven separations of O 1s from a metal's line, less the same in that metal's own oxide, were 92% (0.23 eV) off in r²SCAN, which misses that bar, though the sources themselves scatter by 0.1 to 0.3 eV. The shifts of metal–metal bonds in GaSe and InSe had the right sign and were 33% too small, but are too few for a test. No shift at a vacancy or a hydride was checked.", "series": "XPS shifts: added H atoms in amorphous In–Ga oxide (In:Ga = 1:1)", "cell": {"name": "cell 5, site 125", "atoms_with_no_defect": "In36 Ga36 O108", "side_Å": 13.21, "film's_density_g/cm³": 6.02}, "charge": "−1", "hydrogen_is": "a hydroxyl", "atoms_within_4_Å_of_the_defect_or_described_below,_by_their_numbers_in_this_cell,_xyz_in_Å": "H 180: 0.00 0.00 0.00; O 149: -0.45 0.72 -0.49; O 170: 0.78 -1.20 0.83; Ga 53: -0.21 -0.64 2.31; In 30: -1.20 -0.52 -2.19; In 5: 0.86 2.35 -0.47; Ga 70: 2.47 -0.50 0.48; O 75: -1.84 0.15 1.83; O 151: -1.35 -2.11 -0.79; O 164: 0.75 -1.43 -2.22; Ga 41: 0.51 -2.63 -0.73; O 154: 2.42 1.34 0.53; Ga 59: -2.98 0.22 0.30; O 77: 0.90 0.63 3.01; O 91: -2.95 0.44 -1.49; O 125: 0.26 3.15 1.44; O 156: 3.28 -0.58 -1.17; O 145: 1.54 2.13 -2.65; O 169: -0.59 3.30 -1.76; O 176: 2.37 -2.98 -0.24; Ga 46: 0.33 2.37 3.10; In 9: -0.50 1.83 -3.48", "about_this_form": ["A wider search in r²SCAN has since found a lower form at this site and charge.", "In r²SCAN this form's highest filled level lies over the conduction edge or within 0.3 eV of it, so in a larger cell the band may take its electrons.", "Its H is bonded as at charge +1, and metals nearby trap the two further electrons. Except in Ga-rich films with no In, such forms nearly always lie over their site's form at +1 in HSE06, even with the Fermi level at the conduction edge.", "The film doesn't go back once this defect is undone, so its changes include a lasting rearrangement."], "atoms": [{"line": "O 1s of atom 149", "is": "a hydroxyl's O", "neighbours_(and_how_many_O_each_metal_has)": "In at 2.09 Å (6 O), In at 2.23 Å (5 O); H at 0.980 Å", "from_the_defect_Å": 0.98, "in_the_perfect_film": "Ga at 1.77 Å (4 O), In at 2.05 Å (5 O), In at 2.15 Å (6 O)", "moved_from_there_Å": 2.55, "initial-state_shift_in_r²SCAN_eV": -0.39, "of_which_the_change_from_the_perfect_film_eV": 0.05, "shift_with_the_hole_eV": {"r²SCAN": 0.13, "LAK": 0.25, "HSE06": 0.08}}, {"line": "In 3d of atom 9", "is": "a metal with a share of the trapped electrons", "neighbours": "O at 2.15, 2.18, 2.23 and 2.27 Å; nearest metal In at 2.77 Å", "from_the_defect_Å": 3.96, "in_the_perfect_film": "O at 2.10, 2.12, 2.13, 2.19, 2.22 and 2.45 Å; nearest metal Ga at 3.02 Å", "moved_from_there_Å": 0.15, "s_electrons_gained_in_r²SCAN": 0.16, "initial-state_shift_in_r²SCAN_eV": 0.12, "of_which_the_change_from_the_perfect_film_eV": 0.11, "shift_with_the_hole_eV": {"r²SCAN": -0.58, "LAK": -0.57, "HSE06": -0.62}}], "other_atoms_within_4_Å": {"columns": "the atom (and its neighbours), its distance from the defect in Å, its initial-state shift in r²SCAN, and the change in that from the perfect film, in eV", "rows": ["O 170 (Ga3) 1.66 0.24 0.12", "Ga 53 (4 O) 2.40 -0.02 0.08", "In 30 (5 O) 2.55 -0.28 -0.15", "In 5 (6 O, was 5 O) 2.55 -0.66 -0.44", "Ga 70 (4 O, was 5 O) 2.56 -0.15 0.08", "O 75 (Ga3) 2.59 0.34 -0.06", "O 151 (In2Ga) 2.63 -0.70 0.02", "O 164 (InGa2) 2.74 -0.62 -0.37", "Ga 41 (6 O) 2.78 -0.33 0.13", "O 154 (In2Ga) 2.82 -0.36 -0.18", "Ga 59 (4 O) 3.00 -0.14 0.25", "O 77 (InGa2) 3.21 -0.02 -0.03", "O 91 (In2Ga, was In4) 3.33 -0.37 -0.54", "O 125 (InGa2) 3.47 0.06 -0.15", "O 156 (In2Ga) 3.53 -0.52 0.04", "O 145 (In4, was In3) 3.73 -0.38 0.07", "O 169 (In3Ga, was In2Ga) 3.78 -0.05 0.07", "O 176 (InGa2, was InGa3) 3.82 -0.41 0.03", "Ga 46 (4 O) 3.91 -0.15 -0.03"]}, "initial-state_shifts_in_r²SCAN_of_the_cell's_107_O_other_than_a_hydroxyl's": {"mean_change_from_the_perfect_film_of_the_12_within_4_Å_eV": -0.08, "greatest_eV": {"here": 0.91, "at_the_same_sites_in_the_perfect_film": 0.98}, "number_over_+0.8_eV": {"here": 2, "at_the_same_sites_in_the_perfect_film": 2}}, "rough_addition_to_the_shifts_beside_the_defect_if_it_were_alone,_with_no_background_or_free_carriers,_as_a_point_charge_in_the_film's_calculated_static_permittivity_eV": -0.2, "mean_seconds_for_one_hole_on_16_vCPUs,_with_the_last_two_starting_from_r²SCAN's_orbitals": {"the start in PBEsol": 220, "r²SCAN": 332, "LAK": 442, "HSE06": 2211}, "run_times": ["r²SCAN ground state, with core levels and field gradients, in VASP, 2 runs (180 to 181 atoms): 792 to 876 s each on 16 vCPUs (AMD EPYC, Intel Xeon).", "single points with a core hole in r²SCAN, then LAK, then HSE06, in VASP, 2 runs (181 atoms): 3,014 to 3,398 s each on 16 vCPUs (AMD EPYC).", "LAK ground state, with core levels and field gradients, in VASP (181 atoms): 652 s on 16 vCPUs (AMD EPYC).", "HSE06 ground state, with core levels and field gradients, in VASP (181 atoms): 3,952 s on 16 vCPUs (AMD EPYC)."]}